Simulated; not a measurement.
{"formula": "Ag6ThBr12", "space_group": "R-3", "property": "Bader charges", "method": {"name": "r²SCAN+rVV10, with Bader's analysis of the density", "program": "our DFT code", "known_error": "In our tests on over 100 crystals, our DFT code's and VASP's mean charges of an element differed by 0.01 e in the median, and by about 0.3 e at most, in perchlorates, where our DFT code's match a calculation with all the electrons."}, "notes": ["Sites are numbered by element in the order of the structure's list, and are given only where an element's atoms differ by 0.05 e or more.", "A Bader charge is not an oxidation state: in a salt it's usually smaller, and in an alloy it also counts how the atoms share the space.", "Our own script averages the atoms' charges, and gives any maximum of the density on a bond between two like atoms of a non-metal or metalloid to those atoms.", "Electrons between the atoms, as in an electride, count as an atom's unless the density has a maximum there.", "The values leave out spin–orbit coupling."], "caution": "The crystal's structure or ground state is in some doubt; see the notes after the results.", "structure": {"cell": {"a": 12.008, "c": 13.15}, "sites": [["Ag", "18f", 0.0037, 0.2491, 0.6337], ["Th", "3a", 0, 0, 0], ["Br", "18f", 0.0027, 0.187, 0.3767], ["Br", "18f", -0.0001, 0.1891, 0.8712]], "relaxed_in": "r²SCAN+rVV10", "starting_structure": "a calculated one from the Alexandria database"}, "values": {"mean_charges_e": {"Ag": 0.59, "Th": 2.44, "Br": -0.5}, "charges_of_unlike_sites_e": {"Br1": -0.43, "Br2": -0.57}, "mean_basin_volumes_Å3": {"Ag": 20.6, "Th": 21.2, "Br": 33.5}}, "ground_state": {"method": "r²SCAN+rVV10", "program": "our DFT code", "energy_above_hull_meV_per_atom": 62, "magnetic_order": "none"}, "notes_on_the_results": {"notes": ["The remaining notes are on the crystal's structure and ground state.", "The crystal's relaxation moved far from the starting structure.", "The crystal's strongest bonds, judged by their lengths, formed layers before its relaxation, and now form a three-dimensional network.", "The ground state's Fermi level lies about 0.2 eV below a gap of about 2.4 eV, with 2 holes between them for every 19 atoms.", "By the formula's charges, there are holes on its Ag or its anions, which r²SCAN+rVV10 may spread too far. So the real crystal may have moments or a gap, as most other salts with such holes do in our calculations."]}, "run_times": {"this_property": ["Our DFT code, r²SCAN+rVV10 single point with Bader charges (19 atoms, 162 k-points): 17 s on 16 vCPUs (Intel Xeon)."]}}